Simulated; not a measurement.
{"formula": "C3H6N8O3", "space_group": "P2_1/c", "property": "electric field gradients and quadrupole couplings", "method": {"name": "r²SCAN+rVV10", "program": "dft", "known_error": "In our tests on 74 crystals, 83 quadrupole couplings of various elements lay typically 10% from the measured ones, and within 25% four times in five, though small ones can be far off."}, "notes": ["The gradients are for atoms at rest. Vzz is the tensor's principal value of largest size. A coupling is the size of eQVzz/h, for the isotope's tabulated quadrupole moment Q (Stone, IAEA, INDC(NDS)-0833, 2021). A site's number counts its element's sites in the structure's order.", "Our tests had no ²H, and no ¹⁴N in a molecule. Where water or a CH₃, NH₃ or NH₄ group turns, a measured coupling is an average, and can be far smaller.", "The remaining notes are on the crystal's structure and ground state.", "In a crystal of molecules, the gap in r²SCAN+rVV10 was typically 35 to 45% narrower than by G₀W₀ in our tests."], "caution": "Some of these results are doubtful; see the notes after them.", "values": {"sites": {"C1": {"Vzz_1e21_V_per_m2": 1.42, "asymmetry": 0.62}, "C2": {"Vzz_1e21_V_per_m2": 0.79, "asymmetry": 0.53}, "C3": {"Vzz_1e21_V_per_m2": 1.85, "asymmetry": 0.17}, "H1": {"Vzz_1e21_V_per_m2": 2.83, "asymmetry": 0.26, "isotope": "2H", "quadrupole_coupling_size_MHz": 0.195, "highest_NQR_line_MHz": 0.159}, "H2": {"Vzz_1e21_V_per_m2": 2.31, "asymmetry": 0.07, "isotope": "2H", "quadrupole_coupling_size_MHz": 0.16, "highest_NQR_line_MHz": 0.123}, "H3": {"Vzz_1e21_V_per_m2": 2.14, "asymmetry": 0.13, "isotope": "2H", "quadrupole_coupling_size_MHz": 0.148, "highest_NQR_line_MHz": 0.116}, "H4": {"Vzz_1e21_V_per_m2": 3.56, "asymmetry": 0.15, "isotope": "2H", "quadrupole_coupling_size_MHz": 0.246, "highest_NQR_line_MHz": 0.194}, "H5": {"Vzz_1e21_V_per_m2": 3.52, "asymmetry": 0.16, "isotope": "2H", "quadrupole_coupling_size_MHz": 0.243, "highest_NQR_line_MHz": 0.192}, "H6": {"Vzz_1e21_V_per_m2": 2.83, "asymmetry": 0.06, "isotope": "2H", "quadrupole_coupling_size_MHz": 0.195, "highest_NQR_line_MHz": 0.15}, "O1": {"Vzz_1e21_V_per_m2": 20.5, "asymmetry": 0.59, "isotope": "17O", "quadrupole_coupling_size_MHz": 12.7, "highest_NQR_line_MHz": 3.59}, "O2": {"Vzz_1e21_V_per_m2": 26.3, "asymmetry": 0.33, "isotope": "17O", "quadrupole_coupling_size_MHz": 16.3, "highest_NQR_line_MHz": 4.78}, "O3": {"Vzz_1e21_V_per_m2": 25.3, "asymmetry": 0.79, "isotope": "17O", "quadrupole_coupling_size_MHz": 15.7, "highest_NQR_line_MHz": 4.29}, "N1": {"Vzz_1e21_V_per_m2": 7.78, "asymmetry": 0.94, "Vzz_axis": "at 44° to its shortest bond (to N)", "isotope": "14N", "quadrupole_coupling_size_MHz": 3.85, "highest_NQR_line_MHz": 3.79}, "N2": {"Vzz_1e21_V_per_m2": -10.6, "asymmetry": 0.79, "Vzz_axis": "at 30° to its shortest bond (to C)", "isotope": "14N", "quadrupole_coupling_size_MHz": 5.22, "highest_NQR_line_MHz": 4.95}, "N3": {"Vzz_1e21_V_per_m2": -5.08, "asymmetry": 0.58, "Vzz_axis": "along c", "isotope": "14N", "quadrupole_coupling_size_MHz": 2.51, "highest_NQR_line_MHz": 2.24}, "N4": {"Vzz_1e21_V_per_m2": -7.61, "asymmetry": 0.8, "Vzz_axis": "at 56° to its shortest bond (to N)", "isotope": "14N", "quadrupole_coupling_size_MHz": 3.76, "highest_NQR_line_MHz": 3.57}, "N5": {"Vzz_1e21_V_per_m2": 11.3, "asymmetry": 0.34, "Vzz_axis": "at 62° to its shortest bond (to C)", "isotope": "14N", "quadrupole_coupling_size_MHz": 5.6, "highest_NQR_line_MHz": 4.67}, "N6": {"Vzz_1e21_V_per_m2": -8.18, "asymmetry": 0.52, "Vzz_axis": "at 42° to its shortest bond (to C)", "isotope": "14N", "quadrupole_coupling_size_MHz": 4.04, "highest_NQR_line_MHz": 3.56}, "N7": {"Vzz_1e21_V_per_m2": -8.8, "asymmetry": 0.36, "Vzz_axis": "at 81° to the line to its nearest atom, an H", "isotope": "14N", "quadrupole_coupling_size_MHz": 4.35, "highest_NQR_line_MHz": 3.65}, "N8": {"Vzz_1e21_V_per_m2": 9.04, "asymmetry": 0.17, "Vzz_axis": "towards a neighbouring O", "isotope": "14N", "quadrupole_coupling_size_MHz": 4.47, "highest_NQR_line_MHz": 3.54}}}, "structure": {"cell": {"a": 6.716, "b": 17.262, "c": 6.507, "beta": 110.39}, "sites": [["C", "4e", 0.0667, 0.1757, 0.3264], ["C", "4e", 0.0673, 0.0938, 0.294], ["C", "4e", 0.2438, 0.0486, 0.2834], ["H", "4e", 0.2988, 0.1239, 0.8324], ["H", "4e", 0.3199, 0.6117, 0.7296], ["H", "4e", 0.3823, 0.6711, 0.5504], ["H", "4e", 0.4676, 0.1301, 0.298], ["H", "4e", 0.4593, 0.5366, 0.229], ["H", "4e", 0.4937, 0.6864, 0.8272], ["O", "4e", 0.0304, 0.0239, 0.7634], ["O", "4e", 0.3055, 0.7032, 0.2869], ["O", "4e", 0.3986, 0.092, 0.785], ["N", "4e", 0.0408, 0.7046, 0.6836], ["N", "4e", 0.0963, 0.5483, 0.2359], ["N", "4e", 0.107, 0.7217, 0.2182], ["N", "4e", 0.1668, 0.2066, 0.8813], ["N", "4e", 0.1796, 0.5237, 0.748], ["N", "4e", 0.2386, 0.221, 0.3889], ["N", "4e", 0.4408, 0.0729, 0.3096], ["N", "4e", 0.4395, 0.6451, 0.706]], "relaxed_in": "r²SCAN+rVV10", "starting_structure": "a measured one from the Crystallography Open Database"}, "ground_state": {"method": "r²SCAN+rVV10", "program": "dft", "energy_above_hull_meV_per_atom": 489, "magnetic_order": "none"}, "notes_on_the_results": {"notes": ["By Löwdin's projections, N2's p orbital along the axis of Vzz holds 1.51 electrons, and the two across it 1.03 each on average; N5's p orbital along the axis of Vzz holds 0.87 electrons, and the two across it 1.41 each on average; N8's p orbital along the axis of Vzz holds 1.00 electrons, and the two across it 1.43 each on average. These counts move charge from anions to cations, so they compare only between sites with like neighbours, and to about 0.03 electron. In our tests such counts followed large changes of a gradient, but not always those of about 10%.", "Where the asymmetry is near 1, Vzz's sign and axis say little."]}, "run_times": {"this_property": ["r²SCAN+rVV10 single point with electric field gradients (80 atoms, 60 k-points): 28 s on 16 vCPUs (Intel Xeon).", "r²SCAN+rVV10 single point (80 atoms, 60 k-points): 85 s on 16 vCPUs (Intel Xeon).", "Together these used 30 vCPU-minutes."]}}